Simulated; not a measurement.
{"formula": "CoAgAl2", "space_group": "P4/mmm", "property": "plasma frequency and Fermi velocity", "method": {"name": "r²SCAN", "program": "The DFT code and BoltzTraP2 26.3.1", "known_error": "In our tests on 28 metals, its plasma frequencies missed the measured ones by 13% in the median and were mostly too high, most of all in the magnets Fe and FeSn, at 1.7 and 2.6 times the measured."}, "notes": ["BoltzTraP2 interpolated the bands from 1156 irreducible k-points. The sums over the Fermi surface are at 300 K, without spin–orbit coupling. The plasma frequency is Drude's, unscreened. All electrons are taken to have one mean free path λ, which isn't calculated. Correlations that make electrons heavier are left out.", "These are the figures of the magnetic order that is given, and can change much with that order.", "The remaining notes are on the crystal's structure and ground state.", "r²SCAN puts the magnetic metals Cr, Fe and Co too low in energy beside many of their compounds, so one that has been made can seem unstable, most of all where that element is among its competing phases.", "r²SCAN can give a metal moments that are too large, or that the real one lacks, and can choose the wrong order."], "caution": "The crystal's structure or ground state is in some doubt; see the notes after the results.", "structure": {"cell": {"a": 2.887, "c": 6.616}, "sites": [["Co", "1a", 0, 0, 0], ["Ag", "1b", 0, 0, 0.5], ["Al", "2h", 0.5, 0.5, 0.2068]], "relaxed_in": "r²SCAN", "starting_structure": "a calculated one from the Alexandria database"}, "values": {"plasma_frequency_eV": 5.64, "rms_fermi_velocity_1e5_m_per_s": 8.8, "resistivity_times_mean_free_path_1e-16_ohm_m2": 14.0, "lowest_plasma_frequency_eV": 4.57, "highest_plasma_frequency_eV": 6.11, "resistivity_times_mean_free_path_along_best_axis_1e-16_ohm_m2": 12.2, "resistivity_times_mean_free_path_along_worst_axis_1e-16_ohm_m2": 19.7}, "ground_state": {"method": "r²SCAN", "program": "dft", "energy_above_hull_meV_per_atom": 43, "magnetic_order": "antiferromagnetic", "kind_of_order_is_decided_in_this_method": false}, "notes_on_the_results": {"notes": ["The plasma frequency is 6.11 eV in the ab plane and 4.57 along c, with a root mean square of 5.64. On their own k-mesh, these sums have 0.22 states per eV and atom at the Fermi level.", "The resistivity times λ is 12.2 × 10⁻¹⁶ Ω m² in the ab plane and 19.7 along c, with a harmonic mean of 14.0.", "The remaining notes are on the crystal's structure and ground state.", "The magnetic order is undecided, since the lowest states are too close to rank with confidence."]}, "run_times": {"this_property": ["r²SCAN single point with band energies, 8 runs (8 atoms, 1,944 k-points, spin-polarised): from 18 s (bands at 84 k-points) to 23 s (bands at 578 k-points) on 16 vCPUs (AMD EPYC), summing to 2.7 min.", "BoltzTraP2, band interpolation and Boltzmann transport, 4 runs (8 atoms, 8 bands): from 26 s (459 irreducible k-points) to 39 s (1,156 irreducible k-points) on 4 vCPUs (Intel Xeon), summing to 2.2 min.", "Together these used 52 vCPU-minutes."]}}